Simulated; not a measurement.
{"formula": "CdGa2S4", "space_group": "I-4", "property": "relaxed structure and ground state", "method": {"name": "BEEF-vdW", "program": "VASP 6.6.1", "in_general": "The crystal is relaxed with density functional theory in VASP, a plane-wave PAW code, using BEEF-vdW, a nonlocal van der Waals functional that was trained on molecules, solids and surfaces, with spin. DFT starts from a learned potential's guess (PET-MAD or PET-OMat) where that lies near the starting structure, and from the starting structure too where the guess goes far. A few collinear magnetic orders are tried wherever a moment survives, and the relaxation keeps the starting symmetry unless such an order lowers it. All this is at 0 K, for perfectly ordered crystals, without zero-point energy, spin–orbit coupling or a Hubbard U. VASP gives the energies, forces and stresses, and our own optimiser moves the atoms and the cell, with the stress corrected for the finite cutoff."}, "values": {"volume_Å3_per_atom": 23.91, "density_g_per_cm3": 3.77, "formation_energy_eV_per_atom": -0.714, "band_gap_eV": 2.14, "least_direct_gap_eV": 2.14, "magnetic_order": "none"}, "structure": {"cell": {"a": 5.674, "c": 10.4}, "sites": [["Cd", "2a", 0, 0, 0], ["Ga", "2b", 0, 0, 0.5], ["Ga", "2c", 0, 0.5, 0.25], ["S", "8g", 0.2332, 0.2272, 0.6353]], "relaxed_in": "BEEF-vdW", "starting_structure": "a measured one from the Crystallography Open Database", "before_relaxation": {"space_group": "I-4", "cell": {"a": 5.576, "c": 10.074}, "sites": [["Cd", "2a", 0, 0, 0], ["Ga", "2b", 0, 0, 0.5], ["Ga", "2c", 0, 0.5, 0.25], ["S", "8g", 0.23, 0.24, 0.64]]}}, "measured": ["Measured at an unlisted temperature: a = 5.576 Å and c = 10.074 Å (Hahn et al., Zeitschrift für anorganische und allgemeine Chemie 279, 241, 1955; COD 1537372). The relaxed volume is 6.9% larger. In the measured cell, the relaxed fractional coordinates put every atom within 0.09 Å of its measured place."], "notes_on_the_results": {"notes": ["Relaxed CdGa₂S₄: space group I-4, 7 atoms in the primitive cell, 23.91 Å³ per atom, 3.77 g/cm³", "Neighbours: Cd has 4 S at 2.58 Å [CdS₄ tetrahedron, angles 107 to 114°]. Ga1 has 4 S at 2.32 Å [GaS₄ tetrahedron, angles 105 to 112°]. Ga2 has 4 S at 2.32 Å [GaS₄ tetrahedron, angles 105 to 118°]. S has 2 Ga at 2.32 Å (112° apart) and 1 Cd at 2.58 Å. The shortest Cd–Ga distance is 3.85 Å and Ga–Ga 3.85 Å.", "Formation energy: −0.714 eV per atom, from hcp Cd (space group P6_3/mmc), α-Ga (space group Cmce) and orthorhombic S₈ (space group Fddd).", "Magnetism: no moments survive from a start with parallel spins.", "Band gap (BEEF-vdW): 2.14 eV, direct, at Γ."]}, "run_times": {"this_calculation": ["VASP, BEEF-vdW single point, 2 runs (7 atoms): 27 s (32 k-points, spin-polarised, light settings) and 48 s (128 k-points) on 16 vCPUs.", "The learned potential PET-OMat, finite-difference Hessian to precondition DFT's relaxation (7 atoms): 9 s on 4 vCPUs (Intel Xeon).", "VASP, BEEF-vdW relaxation (7 atoms, 32 k-points, 3 steps): 61 s on 16 vCPUs (Intel Xeon).", "VASP, BEEF-vdW single point with band energies (7 atoms, 4×4×4 k-mesh, bands at 80 k-points): 71 s on 16 vCPUs (AMD EPYC).", "Together these used 56 vCPU-minutes."]}}